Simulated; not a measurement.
{"title": "the first reaction of F₂ near the Si–Si chain bond of (*Si)(*SiH)₂SiH, on Si(110), with one H on each top Si atom", "sort": "an etchant's first reaction at a bond", "process": "chemical etching, by neutral molecules or atoms in a vacuum, with no ions, light or solvent", "equation": "the surface + F₂(g) → F (on its neighbour Si58) + F (on the site's own Si49), with the surface's Si49–Si58 (the named bond) parted", "notation": "A star marks an atom that is bound to the rest of the solid, a dot a dangling bond, and (g) one molecule or atom in the gas.", "surface": "Si(110), with one H on each top Si atom.", "molecules": ["F₂, fluorine"], "method": {"slab": "The slab was cut from the bulk crystal, with 5 atomic layers and an H-capped back. The lowest layer and its H are held. For this record DFT relaxed all but the 24 held atoms of the slab's 84 (Si₆₀H₂₄), in a periodic cell of 11.53 by 10.87 Å at 90° (1.25 nm²) that is 25 Å high. The cell's sides and the held atoms' places were set beforehand, with our DFT code, another plane-wave PAW code.", "dft": "Plane-wave PAW DFT in VASP 6.6.1, with a cutoff of 500 eV, a 2×2 mesh of k-points shifted from Γ by 0.5 and 0.5 of a step, Gaussian smearing of 0.01 eV and a dipole correction. Each gas is one molecule in a box, at the same cutoff. The PAW datasets are VASP's F_GW_new, H_GW and Si, whose projectors are applied in real space on slabs. Structures were converged on r²SCAN+rVV10's own forces, to 0.03 eV/Å unless a doubt says otherwise, by our optimiser, in which a learned potential only chooses the next point. Each energy is then a single point from a fresh start, with its total moment held at a whole number. Where a closed shell on a slab had orbitals that polarise easily, or a narrow gap, a start with opposed moments was tried too, and a triplet if that won, if the gap was narrow or, in r²SCAN+rVV10, if one atom had filled and empty levels close together. A molecule with a small gap was tried at other total moments. Other methods began from r²SCAN+rVV10's moments, and on a slab kept an open shell's total. The lowest state is given, and that search can miss a lower one. The values in HSE06-D3(BJ), rev-vdW-DF2 and RPBE are such single points on r²SCAN+rVV10's structures, and not those methods' own minima or saddles. RPBE has no dispersion term, so can put a state that dispersion binds, as it does a large adsorbed molecule, far too high. Short launches in RPBE start each run, seed its spins, and print the charges of r²SCAN+rVV10's orbitals, which they then hold still. Their energies and forces, of which VASP can warn, aren't used. HSE06's exact exchange is on VASP's coarser grid (PRECFOCK = Fast), which by an estimate puts about 1% of such cases off by 0.02 to 0.05 eV, or over 10% of a small value.", "search": "Paths were searched with the potential PET-MAD (PET-MAD-S 1.6, learned from r²SCAN without spin), with D3(BJ) added. From 5 choices of reacting atoms it relaxed 80 poses with the bonds half made, tried to climb from 16 of them to saddles, and drove the bonds from 10 other starts, and found 10 paths, repeats included. The choices were of these sorts: end on; side on. One of the lowest paths was then tried in DFT. A lower path, or another reaction altogether, may exist. Any barrier between the gas and the path's start wasn't searched for in DFT. Beside those counts, a second search from 40 new starts, with another learned potential, offered DFT no further path. Paths that begin after some other reaction were refused.", "zero_point_terms": "They are harmonic, from the vibrations of 12 atoms at and around the reacting bonds, with all the others held. DFT's are from central differences of 0.03 Å, which soften the turning of an X–H, so that a free H₂'s or HF's reads up to about 200i cm⁻¹. "}, "known_errors": ["Where 17 saddles from the same search were set against experiments, mostly for small molecules on silicon and metals, r²SCAN+rVV10's energy from the gas was off by 0.38 eV on average (70% of their mean size), and too low in 16. Against seven measured activation energies of eliminations from silanes, halodisilanes and germanes in the gas, r²SCAN+rVV10 with zero-point terms was off by 0.18 eV on average (8%), and missed our mark on the changes between like reactions (0.28 eV off, or about 100% of their mean size). On those molecules ωB97M-V (7%) and CCSD(T) (5%) met our marks. The highest step of one atom's removal didn't predict the measured activation energies of eight whole etches of Si and SiO₂, and missed our mark. Three of those, all by halogens or their atoms, had a stage for which no path to a stable product was found, and the other five were off by 0.8 eV on average (about 80%). These checks, and any counts of repeated searches, are from calculations in our DFT code, another code. The quickest 26 of 28 steps that were searched afresh in both codes had the same sort of outcome, though in one a search found only a part of the path. Their r²SCAN+rVV10 barriers and other energies differed by a mean 0.018 eV (under 2%), and by at most 0.05 eV but for two reaction energies (0.13 and 0.28 eV), whose searches probably found different products. The other 2 weren't compared.", "In a random 44 steps with a whole barrier, a harder search from another seed moved that by a mean 0.04 eV (3%), and lowered no highest saddle by over 0.05 eV, but in two it found only a barrier 0.3 or 0.5 eV (5 or 48%) higher. Of eight with a partial or stray path, it lowered one by 1.05 eV (75% of those barriers' mean). Of 11 with no barrier, it gave a saddle in one. ", "Energies are electronic ones, extrapolated to no smearing, with no zero-point, thermal or entropy terms and no spin–orbit coupling. They hold for this slab and coverage, and the slab's size wasn't varied for this case.", "Only this bond was searched, so the etchant may react more easily at another. "], "doubts": ["Some of these results are doubtful; see the notes after them."], "reacting_bonds": {"mechanism_searched": "A search for the cleavage of just this bond found no path from the whole etchant and surface. So this one asked only for one F–F bond's parting beside it, and the equation tells what followed. A further try then did find a path for that cleavage, which has a record of its own.", "how_the_search_began": "side on", "bonds_to_break": ["F85–F86"], "pairs_that_the_search_drew_together": ["Si49–F85", "Si56–F86"], "bonds_free_to_break_or_stay": ["Si49–Si56"]}, "outcome": "No barrier was found along this path. DFT followed it downhill to the reacted state. It starts 0.12 eV below the reactants apart, with the gas's nearest atom 2.7 Å from one of the surface's. That took a rough scan of the bonds' lengths out of a shallow minimum, which rose by no more than 0.01 eV.", "values": [{"quantity": "barrier from the path's start to its end", "definition": "No saddle was found, in r²SCAN+rVV10. The other methods didn't test that.", "eV": {"r²SCAN+rVV10": 0.0}}, {"quantity": "adsorption energy", "definition": "The energy of the path's start less that of the reactants apart. It's negative where the gas binds, before it reacts. Only places near the reacting sites were searched.", "eV": {"r²SCAN+rVV10": -0.12, "HSE06-D3(BJ)": 0.05, "rev-vdW-DF2": -0.17, "RPBE": -0.03}, "agreement": "The slab's 3 methods with dispersion disagree on the sign, and span 0.22 eV, or 183% of r²SCAN+rVV10's value."}, {"quantity": "reaction energy", "definition": "The energy of the path's end less that of the reactants apart. It's negative where the step releases energy. The product is the minimum in which this path ends, and may not be the lowest.", "eV": {"r²SCAN+rVV10": -6.88, "HSE06-D3(BJ)": -6.67, "rev-vdW-DF2": -6.5, "RPBE": -5.83}, "agreement": "The slab's 3 methods with dispersion agree on the sign, and span 0.38 eV, or 6% of r²SCAN+rVV10's value. RPBE, without dispersion, has the same sign as r²SCAN+rVV10.", "zero_point_term_to_add_eV": {"r²SCAN+rVV10": 0.1}}], "notes": ["HSE06-D3(BJ)'s values, and any that build on them, are less sure for the path's start, where r²SCAN+rVV10's gap is under 0.3 eV, since exact exchange on so few k-points can open a false gap."], "states": {"about": "All of these are r²SCAN+rVV10's, unless a key names another method. An atom's number is its place in the cell, and a bonded neighbour is any atom within about 1.3 times the sum of the covalent radii, which at a saddle can be a mere contact. Energies count from the surface before the step, with any arriving gas far away. Stiff vibrations are the harmonic ones above 1300 cm⁻¹, of the atoms around the reacting bonds alone. A slab's gap and edges are those of the whole thin slab at its k-points, surface states and underside included, so they aren't the material's own. Those points omit Γ, so they can overstate even the slab's gap, and serve only to compare states. Where a molecule has no bound empty level, its LUMO is a state of its box. The dipole is the whole cell's, and is positive where its positive end is on top. Bader's charges are left out where their basins were doubtful, and on a slab with covalent bonds between like atoms, where their signs can mislead. Hirshfeld's are on another scale, and are usually several times smaller. ", "in_order": [{"state": "the surface before the step", "is": "a minimum", "lengths_Å": {"Si49–Si56": 2.34}, "stiff_vibrations_per_cm": [2144, 2145, 2147, 2151], "bonded_neighbours_Å": {"Si49": "H73 1.49, Si56 2.34, Si58 2.34, Si46 2.35", "Si56": "H80 1.49, Si49 2.34, Si53 2.34, Si38 2.35"}, "hirshfeld_charges_e": {"Si49": 0.07, "Si56": 0.07}, "gap_eV": {"r²SCAN+rVV10": 2.07, "HSE06-D3(BJ)": 2.51}, "band_edges_from_the_vacuum_eV": {"r²SCAN+rVV10": {"highest_filled": -5.31, "lowest_empty": -3.23}, "HSE06-D3(BJ)": {"highest_filled": -5.54, "lowest_empty": -3.03}}, "dipole_e_Å": 0.0}, {"state": "the arriving gas", "is": "a molecule of F₂", "lengths_Å": {"F85–F86": 1.4}, "bonded_neighbours_Å": {"F85": "F86 1.40", "F86": "F85 1.40"}, "hirshfeld_charges_e": {"F85": 0.0, "F86": 0.0}, "homo_lumo_gap_eV": {"r²SCAN+rVV10": 4.66, "HSE06-D3(BJ)": 7.13}}, {"state": "the path's start", "is": "a minimum", "energy_eV": -0.12, "lengths_Å": {"F85–F86": 1.45, "Si49–F85": 3.51, "Si56–F86": 3.38, "Si49–Si56": 2.34}, "stiff_vibrations_per_cm": [2152, 2160, 2171, 2180], "bonded_neighbours_Å": {"Si49": "H73 1.49, Si58 2.34, Si56 2.34, Si46 2.35", "Si56": "H80 1.49, Si53 2.34, Si49 2.34, Si38 2.35", "F85": "F86 1.45", "F86": "F85 1.45"}, "hirshfeld_charges_e": {"Si49": 0.06, "Si56": 0.06, "F85": -0.03, "F86": -0.03}, "gap_eV": {"r²SCAN+rVV10": 0.0, "HSE06-D3(BJ)": 0.33}, "dipole_e_Å": -0.28}, {"state": "the path's end", "is": "a minimum", "energy_eV": -6.88, "lengths_Å": {"F85–F86": 2.48, "Si49–F85": 1.62, "Si56–F86": 3.1, "Si49–Si56": 2.35}, "stiff_vibrations_per_cm": [2148, 2167, 2218, 2222], "bonded_neighbours_Å": {"Si49": "H73 1.48, F85 1.62, Si46 2.34, Si56 2.35", "Si56": "H80 1.49, Si49 2.35, Si53 2.35, Si38 2.36", "F85": "Si49 1.62", "F86": "Si58 1.62"}, "hirshfeld_charges_e": {"Si49": 0.23, "Si56": 0.07, "F85": -0.17, "F86": -0.17}, "gap_eV": {"r²SCAN+rVV10": 2.05, "HSE06-D3(BJ)": 2.48}, "dipole_e_Å": -0.11, "other_bonds_since_the_reactants": "Si58–F86 formed, and Si49–Si58 parted"}]}, "structures": {"about": "Positions in Å of the reacting groups and the atoms that hold them, with the vacuum along +z. The minima and saddles are r²SCAN+rVV10's. The slab is periodic in its plane, so two bonded atoms may be printed a cell apart.", "the path's start": "Si38 3.84 6.79 12.96; Si46 5.76 2.73 12.96; Si49 5.76 4.09 14.88; Si53 1.92 4.09 14.88; Si56 3.84 5.44 14.87; Si58 7.68 5.43 14.88; H73 5.76 3.20 16.07; H80 3.83 6.34 16.05; F85 5.22 5.28 18.14; F86 4.01 4.47 18.10", "the path's end": "Si38 3.89 6.77 12.99; Si46 5.72 2.66 12.93; Si49 5.32 3.56 15.05; Si53 1.92 4.10 14.85; Si56 3.87 5.41 14.91; Si58 8.13 5.95 15.05; H73 4.48 2.59 15.78; H80 3.84 6.25 16.14; F85 6.69 3.52 15.92; F86 6.75 6.00 15.90"}, "notes_on_the_results": {"doubts": ["By the path's end, Si49–Si58 parted too. The search didn't ask for that, and the energies include it.", "In the path's start the slab has no gap over its k-points, as where a carrier spreads through it, so its total moment is only the one that was imposed. ", "The single point of the path's start has a force of 0.55 eV/Å, where the run that made its structure had 0.02.", "DFT gives the path's start an imaginary vibration, of 414i cm⁻¹, so it may be no true minimum."]}, "run_times": ["search for the step's paths with the learned potential PET-MAD and D3(BJ), 2 runs (86 atoms): 452 to 2,672 s each on 16 vCPUs (AMD EPYC, Intel Xeon).", "starts for a second search with the learned potential PET-MAD and D3(BJ), 2 runs (86 atoms): 257 to 281 s each on 8 vCPUs (AMD EPYC).", "searches for saddles and their ends with a learned potential, and not DFT, 2 runs (86 atoms): 139 to 221 s each on one shared H100.", "search for the lowest product with the learned potential PET-MAD and D3(BJ) (86 atoms): 203 s on 16 vCPUs (AMD EPYC).", "search for open lines to the bond with the learned potential PET-MAD and D3(BJ) (86 atoms): 665 s on 16 vCPUs (AMD EPYC).", "first guesses at the step's saddles with the learned potential PET-MAD and D3(BJ) (86 atoms): 87 s on 16 vCPUs (Intel Xeon).", "relaxations with a learned potential, and not DFT (86 atoms): 68 s on one shared H100.", "checks of the proposed structures with the learned potential PET-MAD and D3(BJ) (86 atoms): 18 s on 8 vCPUs (AMD EPYC).", "search for an intact product with the learned potential PET-MAD and D3(BJ) (86 atoms): 351 s on 16 vCPUs (AMD EPYC).", "single points of a molecule or a capped cluster in HSE06-D3(BJ), ωB97M-V, r²SCAN+rVV10, in a triple-zeta basis, in PySCF, 3 runs (2 to 22 atoms): 13 to 144 s each on 8 vCPUs (AMD EPYC, Intel Xeon).", "CCSD(T) of a molecule or a capped cluster in a triple-zeta basis, with MP2 in a quadruple-zeta one, in PySCF, 2 runs (2 to 20 atoms): 7 to 280 s each on 8 vCPUs (AMD EPYC, Intel Xeon).", "CCSD(T) of a molecule or a capped cluster in a triple-zeta basis, with MP2 in a quadruple-zeta one, in PySCF (22 atoms): 605 s on 16 vCPUs (AMD EPYC)."]}